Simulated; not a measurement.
{"material": "La on ZnS(110)", "family": "semiconductors under one contact", "design": {"semiconductor": "ZnS", "face": "(110)", "contact": "La"}, "name": "La on ZnS(110)", "semiconductor": "ZnS", "semiconductor_face": "(110)", "contact": "La", "contact_structure": "fcc", "contact_space_group": "Fm-3m", "spin": "none, so any magnetic order is left out", "terminating_element": null, "segregated_element": null, "method": "Periodic cells of alternating semiconductor and contact, each with two interfaces and its own orientation of the contact, which takes the strain. The learned potential PET-MAD chose each cell's endings and arrangement. Our DFT code then relaxed all but the semiconductor's middle in r²SCAN (PAW, 480 eV). A barrier joins r²SCAN's Fermi level to the bulk's HSE06 band edges through the electrostatic potential in that middle, with spin–orbit coupling in the valence edge. It and the interface energy are means of the cell's two interfaces. The interface energy is against the bulk semiconductor and the strained contact, whose strain energy is the learned potential's, at the chemical potentials given, which are in the middle of any range that is left free, and against the pure element for any added atoms. That with no reservoir has each cell at the potentials that favour it least, of those that the two crystals allow. A relaxation has settled once its forces are under 0.12 eV/Å and the next step promises under 0.03 eV, or once they are under 0.35 eV/Å and two steps have gained under 0.03 eV.", "check_against_measurements": {"summary": "The calculated electron barriers were compared with 84 published values, for cleanly laid metals and a few silicides on 16 semiconductors, and their difference between two semiconductors under one contact was 0.42 eV off (root mean square), or 0.38 eV without two partly finished cases. Diamond, SiC, GaN and ZnO were then set aside, as their barriers had been 0.6 to 1.2 eV off in separate checks of changing the contact, and on the other eleven it was 0.30 eV off, against 0.58 eV for predicting none, with barriers that were 0.16 eV too low on average, and nearly 0.4 eV on ZnS, ZnTe and CdTe. The difference between two contacts on one III–V crystal was worse than predicting none, and so was that between two nitrides or other such compounds on Si or Ge. On Ge, counting a later comparison, six of the seven contacts that were calculated under 0.35 eV measure 0.49 to 0.60. The ordered alloys, InAs, GaSb, AlSb, AlP, BP, BAs, BeTe, CdSe, the polar faces of CdS, compound contacts on any of these but Si and Ge, hole barriers, interface energies and the effect of changing the face are unchecked.", "properties": {"electron barrier": {"bar": "missed, with an error in a change of 0.42 eV, against a bar of 0.40 and 1.50 for predicting no change, once two partly finished cases are counted", "least_change_taken_as_resolved": "0.45 eV"}}, "failed": {"a barrier's change between two contacts on one III–V crystal": "an error in a change of 0.22 eV, against a bar of 0.40 and 0.17 for predicting no change", "a barrier's change between two nitrides or other such compounds on Si or Ge": "an error in a change of 0.36 eV, against a bar of 0.40 and 0.26 for predicting no change"}}, "notes": ["every interface is clean and at 0 K; the search lets the outer 3 to 4 Å of each crystal mix, which for a reactive metal can take up most or all of the contact, as that may be only 11 Å thick", "the search is short and can miss the lowest arrangement, and the barriers have no image lowering or band bending", "the k-mesh is shifted to leave out the zone's centre, so states at a band's very edge aren't sampled; a negative barrier means that the Fermi level lies in the band, and its size is rough", "VASP supplied the band edges' small steps from the k-mesh to the true extrema, and the spin–orbit shift"], "caution": "Some of these results are doubtful; see the notes after them.", "electron_barrier_eV": 0.83, "hole_barrier_eV": 2.53, "hse06_band_gap_eV": 3.36, "interface_energy_J_per_m2": -4.86, "interface_energy_with_no_reservoir_J_per_m2": -3.32, "values_are": "means over the cells", "cells_without_a_result": 0, "barrier_standard_error_eV": 0.14, "barrier_standard_error_is": "from the 0.14 eV by which such a contact's cells usually scatter", "chemical_potentials_against_the_elements_eV": {"Zn": -0.98, "S": -0.98, "La": 0.0}, "cells": [{"contact_face": "(110)", "contact_strains_percent": [1.9, 1.9], "area_angstrom2": 41.1, "formula": "La15S30Zn22", "electron_barrier_eV": 0.83, "hole_barrier_eV": 2.53, "interface_energy_J_per_m2": -4.86, "rough_electron_barriers_at_the_semiconductors_upper_and_lower_faces_from_the_field_in_its_middle_eV": [0.89, 0.76], "depth_of_the_deepest_atom_whose_bonding_differs_from_the_bulks_angstrom": 3.9, "k_mesh": [4, 4, 1], "largest_force_eV_per_angstrom": 0.118, "relaxation_settled": true, "thickest_mixed_layer_angstrom": 7.1, "contact_atoms": 15, "contact_atoms_over_3.6_angstrom_from_the_semiconductors": 1, "structure_from_the_learned_potential": {"lattice_angstrom": [[3.81, 5.388, 0.0], [-3.81, 5.388, 0.0], [1.214, 2.431, 38.54]], "species": ["La", "La", "S", "S", "La", "La", "S", "S", "Zn", "Zn", "S", "S", "Zn", "Zn", "S", "S", "S", "S", "Zn", "Zn", "S", "S", "Zn", "Zn", "S", "S", "Zn", "Zn", "S", "S", "Zn", "Zn", "S", "S", "Zn", "Zn", "S", "S", "Zn", "Zn", "S", "S", "Zn", "Zn", "S", "S", "Zn", "Zn", "Zn", "S", "S", "La", "S", "La", "S", "La", "S", "S", "Zn", "La", "La", "La", "La", "La", "La", "La", "La"], "cartesian_positions_angstrom": [[-0.264, 4.716, -14.799], [0.284, 10.102, -14.742], [-0.039, 7.4, -14.287], [0.039, 2.015, -14.283], [-1.904, 7.698, -12.135], [1.909, 7.478, -12.198], [-0.037, 4.441, -11.757], [0.021, 9.828, -11.74], [0.007, 10.756, -9.539], [-0.006, 5.364, -9.55], [1.906, 6.727, -9.478], [-1.903, 6.74, -9.474], [1.908, 8.09, -7.579], [-1.904, 8.097, -7.574], [0.005, 9.422, -7.65], [-0.001, 4.038, -7.653], [-1.905, 6.728, -5.708], [1.906, 6.727, -5.709], [-3.808, 5.381, -5.718], [0.001, 5.381, -5.719], [0.0, 9.429, -3.81], [0.0, 4.041, -3.81], [1.905, 2.694, -3.81], [1.905, 8.082, -3.81], [-1.905, 6.735, -1.905], [1.905, 6.735, -1.905], [0.0, 0.0, -1.905], [0.0, 5.388, -1.905], [0.0, 9.429, 0.0], [0.0, 4.041, 0.0], [-1.905, 8.082, 0.0], [-1.905, 2.694, 0.0], [-1.905, 6.735, 1.905], [1.905, 6.735, 1.905], [-3.81, 5.388, 1.905], [0.0, 5.388, 1.905], [0.0, 9.429, 3.81], [0.0, 4.041, 3.81], [1.905, 2.694, 3.81], [-1.905, 2.694, 3.81], [-1.895, 6.699, 5.742], [1.896, 6.761, 5.714], [-3.838, 5.386, 5.721], [0.031, 5.393, 5.68], [0.048, 3.987, 7.547], [-0.058, 9.484, 7.693], [1.856, 8.124, 7.591], [-1.859, 7.995, 7.647], [-0.128, 0.218, 9.473], [-1.898, 6.738, 9.782], [1.945, 7.107, 9.613], [0.406, 4.842, 10.164], [2.958, 4.669, 11.669], [1.121, 1.197, 12.545], [-0.605, 3.712, 12.702], [1.568, 4.885, 14.148], [3.968, 5.968, 15.179], [-0.271, 7.261, 14.046], [0.301, 4.048, 17.25], [2.427, 1.571, 16.696], [1.921, 8.61, 15.294], [2.861, 5.422, 17.826], [-2.153, 3.972, 19.12], [1.236, 2.312, 20.037], [0.586, 6.656, 19.99], [3.106, 4.846, 21.962], [-0.684, 3.972, 22.096]]}, "structure_relaxed_in_r2scan": {"lattice_angstrom": [[3.81, 5.388, 0.0], [-3.81, 5.388, 0.0], [1.236, 2.304, 38.607]], "species": ["La", "La", "S", "S", "La", "La", "S", "S", "Zn", "Zn", "S", "S", "Zn", "Zn", "S", "S", "S", "S", "Zn", "Zn", "S", "S", "Zn", "Zn", "S", "S", "Zn", "Zn", "S", "S", "Zn", "Zn", "S", "S", "Zn", "Zn", "S", "S", "Zn", "Zn", "S", "S", "Zn", "Zn", "S", "S", "Zn", "Zn", "Zn", "S", "S", "La", "S", "La", "S", "La", "S", "S", "Zn", "La", "La", "La", "La", "La", "La", "La", "La"], "cartesian_positions_angstrom": [[-0.29, 4.702, -14.784], [0.342, 10.093, -14.75], [-0.047, 7.398, -14.256], [0.06, 2.003, -14.233], [-1.896, 7.769, -12.118], [1.91, 7.441, -12.192], [-0.06, 4.488, -11.769], [0.06, 9.865, -11.75], [0.013, 10.741, -9.558], [-0.018, 5.355, -9.57], [1.902, 6.702, -9.449], [-1.908, 6.736, -9.456], [1.905, 8.077, -7.587], [-1.908, 8.091, -7.582], [0.003, 9.418, -7.639], [-0.006, 4.035, -7.644], [-1.906, 6.73, -5.702], [1.904, 6.724, -5.702], [-3.809, 5.38, -5.726], [-0.003, 5.38, -5.727], [0.0, 9.429, -3.81], [0.0, 4.041, -3.81], [1.905, 2.694, -3.81], [1.905, 8.082, -3.81], [-1.905, 6.735, -1.905], [1.905, 6.735, -1.905], [0.0, 0.0, -1.905], [0.0, 5.388, -1.905], [0.0, 9.429, 0.0], [0.0, 4.041, 0.0], [-1.905, 8.082, 0.0], [-1.905, 2.694, 0.0], [-1.905, 6.735, 1.905], [1.905, 6.735, 1.905], [-3.81, 5.388, 1.905], [0.0, 5.388, 1.905], [0.0, 9.429, 3.81], [0.0, 4.041, 3.81], [1.905, 2.694, 3.81], [-1.905, 2.694, 3.81], [-1.894, 6.7, 5.726], [1.892, 6.761, 5.703], [-3.841, 5.386, 5.736], [0.03, 5.392, 5.693], [0.039, 3.97, 7.519], [-0.063, 9.5, 7.694], [1.844, 8.123, 7.596], [-1.863, 7.984, 7.656], [-0.1, 0.225, 9.523], [-1.872, 6.744, 9.73], [1.963, 7.124, 9.61], [0.451, 4.834, 10.158], [3.011, 4.676, 11.656], [1.257, 1.172, 12.581], [-0.544, 3.803, 12.663], [1.63, 4.949, 14.185], [4.082, 6.015, 15.153], [-0.21, 7.35, 14.061], [0.363, 4.023, 17.295], [2.552, 1.612, 16.731], [2.061, 8.57, 15.291], [2.905, 5.454, 17.772], [-2.202, 3.944, 19.015], [1.054, 2.163, 20.041], [0.642, 6.481, 20.068], [3.1, 4.693, 22.075], [-0.643, 3.905, 22.271]]}}], "notes_on_the_results": {"notes": ["in cell 1 the two interfaces together are rich in the semiconductor's anions, as the search could choose among a face's endings and add atoms; a real contact with fewer to draw on could have another barrier", "in its cell the two crystals have mixed, so the interface isn't abrupt: the barrier there is that of the mixed layer found, and not of the contact's own crystal and face, and the interface energy includes the heat of that reaction, as far as this thin cell and short search let it go", "the search could add or remove atoms at the chemical potentials given, as if from a reservoir, and the interface energy includes what that gained; had the two crystals been their only source, with pure elements left over, the same cells would give −3.32 J/m², or less if those elements reacted in turn", "in cell 1 the thin contact has sheared, changed its structure or lost its order, as most atoms in its middle have left its crystal's sites, and the interface energy includes what that gained", "the calculated gap is 0.2 to 0.4 eV narrower than the measured one"]}, "run_times": ["structure search with the learned potential PET-MAD, 5 runs (67 to 147 atoms): 211 to 808 s each on 16 vCPUs (AMD EPYC, Intel Xeon).", "r²SCAN relaxation in our DFT code (67 atoms): 78 s on 16 vCPUs (AMD EPYC).", "r²SCAN single point in our DFT code (67 atoms): 117 s on 16 vCPUs (AMD EPYC)."]}